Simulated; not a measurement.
{"formula": "Al3O3(PO4)", "space_group": "R3m", "property": "surface energy and band edges", "of": {"face": "(0 2 -2 1)", "terminations": ["2 O, with Al at 0.44 Å beneath it as cut", "O, with O at 0.77 Å and Al2O2 at 1.02 Å beneath it as cut"]}, "method": {"name": "r²SCAN on a slab", "program": "dft"}, "notes": ["The cut breaks 8.0 Al–O (1.83 to 2.04 Å) and 2.7 P–O (1.51 Å) bonds per nm², for the two new faces together.", "The slab's two sides differ, so its energy and stress are their means, and any pair of numbers is in the order of the terminations.", "The slab is bare and stoichiometric. A learned potential (PET-OMat) chose its cut.", "The remaining notes are on the crystal's structure and ground state.", "The gap in r²SCAN is typically 20 to 30% too narrow, by our tests."], "caution": "Some of these results are doubtful; see the notes after them.", "structure": {"cell": {"a": 7.701, "c": 6.509}, "sites": [["Al", "9b", 0.1272, 0.8728, 0], ["P", "3a", 0, 0, 0.5832], ["O", "3a", 0, 0, 0.8266], ["O", "9b", 0.2063, 0.7937, 0.7723], ["O", "9b", 0.2245, 0.7755, 0.188]], "relaxed_in": "r²SCAN", "starting_structure": "a calculated one, made by putting other elements into a structure from the Materials Project or the Crystallography Open Database and relaxing it with the learned potential PET-OMat", "slab": {"atoms": 66, "thickness_A": 17.8, "surface_cell": {"a": 6.21, "b": 6.21, "gamma": 103.4}}}, "values": {"mean_surface_energy_J_per_m2": null, "ionisation_energy_eV": null, "electron_affinity_eV": null}, "ground_state": {"method": "r²SCAN", "program": "dft", "energy_above_hull_meV_per_atom": 18, "magnetic_order": "none"}, "notes_on_the_results": {"notes": ["As cut, the slab has an electric field inside, from a polar cut or from charge that passes between its sides, and it wasn't relaxed. Another termination of this face needn't have one. Such a field tilts a slab's levels, and makes its energy depend on its thickness. So its figures are unreliable, and none is given as a value."], "on_the_method": {"known_error": "None applies, since it gives no value."}}, "run_times": {"this_property": ["The learned potential PET-OMat, first guess at the structure, which DFT may not use (11 atoms): 10 s on 4 vCPUs (Intel Xeon).", "The learned potential PET-OMat, screening and relaxations of candidate slabs, 5 runs (at most 128 atoms): from 2.7 min (1 face) to 7.8 min (13 faces) on 16 vCPUs, summing to 19 min.", "r²SCAN single point, 18 runs: from 19 s (55 atoms, 25 k-points, cell with vacuum) to 4.0 min (132 atoms, 45 k-points, cell with vacuum) on 16 vCPUs, summing to 23 min.", "r²SCAN single point, 10 runs: from 9 s (11 atoms, 130 k-points) to 2.1 min (11 atoms, 1,694 k-points) on 4 vCPUs, summing to 4.7 min.", "r²SCAN relaxation in a fixed cell, 2 runs (12 k-points, cell with vacuum): 11 s (33 atoms, 5 steps) and 30 s (55 atoms, 6 steps) on 16 vCPUs (Intel Xeon).", "r²SCAN single point with band energies (55 atoms, 20 k-points, bands at 29 k-points, cell with vacuum): 65 s on 16 vCPUs (Intel Xeon).", "r²SCAN single point with band energies, 2 runs (11 atoms, bands at 1 k-point): 4 s (54 k-points) and 5 s (80 k-points) on 4 vCPUs (Intel Xeon).", "HSE06 single point with band energies (11 atoms, 54 k-points, bands at 1 k-point): 7 s on 16 vCPUs (Intel Xeon).", "HSE06 single point (33 atoms, 6 k-points, cell with vacuum): 20 s on 16 vCPUs (Intel Xeon).", "Together these used 12 vCPU-hours.", "These runs were for 7 cuts of its faces together."]}}